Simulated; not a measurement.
{"formula": "KPb(CO3)2", "space_group": "C2/c", "property": "plasma frequency and Fermi velocity", "method": {"name": "r²SCAN", "program": "The DFT code and BoltzTraP2 26.3.1", "known_error": "In our tests on 28 metals, its plasma frequencies missed the measured ones by 13% in the median and were mostly too high, most of all in the magnets Fe and FeSn, at 1.7 and 2.6 times the measured."}, "notes": ["BoltzTraP2 interpolated the bands from 608 irreducible k-points. The sums over the Fermi surface are at 300 K, without spin–orbit coupling. The plasma frequency is Drude's, unscreened. All electrons are taken to have one mean free path λ, which isn't calculated. Correlations that make electrons heavier are left out."], "caution": "Some of these results are doubtful; see the notes after them.", "structure": {"cell": {"a": 9.201, "b": 9.78, "c": 6.843, "beta": 111.04}, "sites": [["K", "4e", 0, 0.0965, 0.25], ["Pb", "4e", 0, 0.6452, 0.25], ["C", "8f", 0.2359, 0.3864, 0.2515], ["O", "8f", 0.1212, 0.323, 0.1233], ["O", "8f", 0.1265, 0.166, 0.667], ["O", "8f", 0.227, 0.4912, 0.8179]], "relaxed_in": "r²SCAN", "starting_structure": "a calculated one from the Alexandria database"}, "values": {"plasma_frequency_eV": 2.36, "rms_fermi_velocity_1e5_m_per_s": 3.59, "resistivity_times_mean_free_path_1e-16_ohm_m2": 33.3, "lowest_plasma_frequency_eV": 0.15, "highest_plasma_frequency_eV": 2.99, "resistivity_times_mean_free_path_along_best_axis_1e-16_ohm_m2": 21.0, "resistivity_times_mean_free_path_along_worst_axis_1e-16_ohm_m2": null}, "ground_state": {"method": "r²SCAN", "program": "dft", "energy_above_hull_meV_per_atom": 48, "magnetic_order": "none"}, "notes_on_the_results": {"notes": ["The plasma frequency is 2.99 eV along b, 2.79 along a and 0.15 normal to the ab plane, with a root mean square of 2.36. On their own k-mesh, these sums have 0.24 states per eV and atom at the Fermi level.", "The resistivity times λ is 21.0 × 10⁻¹⁶ Ω m² along b, 23.6 along a and 7100 normal to the ab plane, with a harmonic mean of 33.3. A product of over 999 isn't given as a value, since it is only rough, and the k-mesh's noise can make it far too low.", "A plasma frequency under 0.2 eV may be mostly the k-mesh's noise."]}, "run_times": {"this_property": ["r²SCAN single point with band energies, 5 runs (20 atoms, 160 k-points): from 16 s (bands at 88 k-points) to 34 s (bands at 320 k-points) on 16 vCPUs (Intel Xeon), summing to 2.0 min.", "BoltzTraP2, band interpolation and Boltzmann transport, 3 runs (20 atoms, 2 bands): from 2 s (88 irreducible k-points) to 5 s (608 irreducible k-points) on 4 vCPUs (AMD EPYC), summing to 10 s.", "Together these used 32 vCPU-minutes."]}}